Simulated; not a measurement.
{"formula": "PdRuF5", "space_group": "P-1", "property": "electric field gradients and quadrupole couplings", "method": {"name": "r²SCAN", "program": "dft", "known_error": "In our tests on 74 crystals, none a known magnet or with a U, 83 quadrupole couplings lay typically 10% from the measured ones, but small ones can be far off, and in four salts with nearly degenerate d orbitals Fe's Mössbauer splittings were mostly 1.6 to 3 times too large."}, "notes": ["The gradients are for atoms at rest. Vzz is the tensor's principal value of largest size. A coupling is the size of eQVzz/h, for the isotope's tabulated quadrupole moment Q (Stone, IAEA, INDC(NDS)-0833, 2021). A site's number counts its element's sites in the structure's order.", "The gradients are those of the magnetic state, whose order, uneven filling of the orbitals or slight distortion can give a site a gradient or an asymmetry that the structure's symmetry forbids. Where it makes a site's atoms differ, the largest is given. An NQR line leaves out the hyperfine field of that order, which would split it.", "The remaining notes are on the crystal's structure and ground state.", "Without a U, r²SCAN can turn an insulating oxide or halide with moments into a metal.", "r²SCAN can give a metal moments that are too large, or that the real one lacks, and can choose the wrong order."], "caution": "Some of these results are doubtful; see the notes after them.", "structure": {"cell": {"a": 5.388, "b": 5.549, "c": 7.53, "alpha": 70.09, "beta": 69.34, "gamma": 73.59}, "sites": [["Pd", "2i", 0.4976, 0.501, 0.2478], ["Ru", "1a", 0, 0, 0], ["Ru", "1b", 0, 0, 0.5], ["F", "2i", 0.0915, 0.0772, 0.7077], ["F", "2i", 0.2695, 0.6826, 0.0108], ["F", "2i", 0.2717, 0.2019, 0.9441], ["F", "2i", 0.2734, 0.6803, 0.5142], ["F", "2i", 0.2789, 0.1946, 0.3196]], "relaxed_in": "r²SCAN", "starting_structure": "a calculated one from the Alexandria database"}, "values": {"sites": {"Pd": {"Vzz_1e21_V_per_m2": null}, "Ru1": {"Vzz_1e21_V_per_m2": 13.2, "asymmetry": 0.72, "Vzz_axis": "towards a neighbouring F", "isotope": "101Ru", "quadrupole_coupling_size_MHz": 147, "highest_NQR_line_MHz": 40.7}, "Ru2": {"Vzz_1e21_V_per_m2": 14.4, "asymmetry": 0.8, "Vzz_axis": "at 85° to its shortest bond (to F)", "isotope": "101Ru", "quadrupole_coupling_size_MHz": 160, "highest_NQR_line_MHz": 43.8}, "F1": {"Vzz_1e21_V_per_m2": 15.7, "asymmetry": 0.22}, "F2": {"Vzz_1e21_V_per_m2": -10.7, "asymmetry": 0.95}, "F3": {"Vzz_1e21_V_per_m2": 16.0, "asymmetry": 0.14}, "F4": {"Vzz_1e21_V_per_m2": -10.4, "asymmetry": 0.96}, "F5": {"Vzz_1e21_V_per_m2": 15.5, "asymmetry": 0.19}}}, "ground_state": {"method": "r²SCAN", "program": "dft", "energy_above_hull_meV_per_atom": 78, "magnetic_order": "ferromagnetic"}, "notes_on_the_results": {"notes": ["In 10²¹ V/m², Vzz comes out as −1.47 (asymmetry 0.98) at Pd. That isn't given as a value, since it's what is left of large parts that cancel, on which our codes have disagreed.", "By Löwdin's projections, Ru1's d orbitals hold 6.06 electrons, and dxy + dx²−y² − (dxz + dyz)/2 − dz² is +0.42, with z along the axis of Vzz; Ru2's d orbitals hold 6.09 electrons, and dxy + dx²−y² − (dxz + dyz)/2 − dz² is +0.41, with z along the axis of Vzz. These counts move charge from anions to cations, so they compare only between sites with like neighbours, and to about 0.03 electron. A positive imbalance makes Vzz more positive, but uneven p orbitals, which aren't counted, often outweigh it.", "At F1, F2, F3, F4 and F5, a coarser mesh of k-points may change the gradient by up to a quarter, or by 0.04 × 10²¹ V/m² where it is small.", "Where the asymmetry is near 1, Vzz's sign and axis say little.", "The remaining notes are on the crystal's structure and ground state.", "The crystal's relaxation began in space group C2/c with 14 atoms in the primitive cell, and didn't keep that symmetry.", "The ground state leaves out spin–orbit coupling, which is strong on Ru, and can change or remove the moments, and with them the order and any gap."]}, "run_times": {"this_property": ["r²SCAN single point with electric field gradients, 2 runs (28 atoms, spin-polarised): 95 s (160 k-points) and 2.6 min (280 k-points) on 16 vCPUs (AMD EPYC).", "r²SCAN single point (28 atoms, 280 k-points, spin-polarised): 3.3 min on 16 vCPUs (AMD EPYC).", "Together these used 2.0 vCPU-hours."]}}